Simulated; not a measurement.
{"formula": "Cs2ReOCl5", "space_group": "I4mm", "property": "spin–orbit splittings at the band edges", "method": {"name": "r²SCAN with spin–orbit coupling", "program": "dft", "known_error": "In our tests on 11 semiconductors with no atom heavier than tellurium, r²SCAN's split-off energies were typically 5% under the measured ones (in Carrier and Wei, arXiv:cond-mat/0403409), while its gaps are usually too narrow, and its spin splittings have had only one test against measurement (Sakano et al., arXiv:1205.3005)."}, "notes": ["The bands, and so the gap, were made self-consistent with spin–orbit coupling, with no atom moved.", "Coordinates of k are in the reciprocal axes of the conventional cell."], "caution": "The crystal's structure or ground state is in some doubt; see the notes after the results.", "structure": {"cell": {"a": 7.2, "c": 9.873}, "sites": [["Cs", "4b", 0, 0.5, 0], ["Re", "2a", 0, 0, 0.2285], ["O", "2a", 0, 0, 0.0587], ["Cl", "2a", 0, 0, 0.4798], ["Cl", "8c", 0.2336, 0.2336, 0.25]], "relaxed_in": "r²SCAN+rVV10", "starting_structure": "a calculated one from the Alexandria database"}, "values": {"r²SCAN_gap_without_the_coupling_eV": 0.91, "r²SCAN_gap_with_the_coupling_eV": 0.92, "valence_top_at": "zone-boundary point k = (0.5, 0.5, 0)", "conduction_bottom_at": "Γ", "valence_spin_splitting_meV": 0, "valence_spin_splitting_coefficient_α_eV_Å": "under 0.05", "conduction_spin_splitting_meV": 0, "conduction_spin_splitting_coefficient_α_eV_Å": "under 0.05"}, "ground_state": {"method": "r²SCAN+rVV10", "program": "dft", "energy_above_hull_meV_per_atom": 51, "magnetic_order": "none"}, "notes_on_the_results": {"notes": ["Without the coupling, neither edge is a threefold level that lies clear of the other bands, so no split-off energy is given.", "Spins at the valence edge: the band's two branches lie within 1 meV of each other. Near the zone-boundary point k = (0.5, 0.5, 0) they have no splitting that is linear in k, or one with a coefficient under 0.05 eV Å. The fit gives about 0.010, which is too small to be resolved here.", "Spins at the conduction edge: the band's two branches lie within 1 meV of each other. Near Γ they have no splitting that is linear in k, or one with a coefficient under 0.05 eV Å. The fit gives about 0.007, which is too small to be resolved here.", "The remaining notes are on the crystal's structure and ground state.", "At its size, the gap in r²SCAN+rVV10 is typically 20 to 40% too narrow, by our tests, and can be under half the real one."]}, "run_times": {"this_property": ["r²SCAN single point, 2 runs (9 atoms): 10 s (75 k-points) and 17 s (144 k-points) on 4 vCPUs (Intel Xeon).", "r²SCAN single point with band energies, 2 runs (9 atoms, 5×5×5 k-mesh): 16 s (bands at 17 k-points) and 32 s (bands at 61 k-points) on 4 vCPUs (Intel Xeon).", "r²SCAN+SOC single point with band energies (9 atoms, 75 k-points, with a search for the band edges over many further k-points): 28 s on 16 vCPUs (Intel Xeon).", "Together these used 12 vCPU-minutes."]}}